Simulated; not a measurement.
{"formula": "C9H9BN6O3", "space_group": "P6_3/m", "property": "band gap", "method": {"name": "HSE06, without phonons or spin–orbit coupling, but for the values that name the coupling", "program": "dft", "known_error": "In our tests on crystals of molecules or rare-gas atoms, HSE06's gap was 2 to 4.6 eV narrower than our G₀W₀'s and 3.8 narrower than one measured band gap, though 0.3 above one edge of absorption."}, "notes": ["The remaining notes are on the crystal's structure and ground state.", "A measured crystal that otherwise matches it is reported with a distortion to a lower symmetry, which the calculated one lacks."], "structure": {"cell": {"a": 10.037, "c": 6.119}, "sites": [["C", "6h", 0.2988, 0.1072, 0.25], ["C", "6h", 0.367, 0.2636, 0.25], ["C", "6h", 0.5386, 0.1866, 0.25], ["H", "6h", 0.0191, 0.6757, 0.25], ["H", "6h", 0.1411, 0.4644, 0.25], ["H", "6h", 0.1776, 0.0234, 0.25], ["B", "2c", "1/3", "2/3", 0.25], ["O", "6h", 0.2543, 0.5094, 0.25], ["N", "6h", 0.4063, 0.0595, 0.25], ["N", "6h", 0.5233, 0.3151, 0.25]], "relaxed_in": "r²SCAN+rVV10", "starting_structure": "a measured one from the Crystallography Open Database"}, "values": {"band_gap_eV": 4.49, "gap_type": "direct", "valence_top_at": "K", "conduction_bottom_at": "K", "least_direct_gap_eV": 4.49, "band_gap_with_spin_orbit_eV": 4.49}, "ground_state": {"method": "r²SCAN+rVV10", "program": "dft", "energy_above_hull_meV_per_atom": 195, "band_gap_eV": 3.72, "magnetic_order": "none"}, "notes_on_the_results": {"notes": ["Spin–orbit coupling doesn't change the gap in r²SCAN on this structure, and so is taken not to change HSE06's.", "The remaining notes are on the crystal's structure and ground state.", "Its volume ends 5% smaller than in the measured structure from which it began. The calculation leaves out thermal and zero-point expansion.", "The crystal's relaxation began in space group P-3 with 56 atoms in the primitive cell, and ended within 0.03 Å of the higher symmetry of space group P6_3/m."]}, "run_times": {"this_property": ["HSE06 single point with band energies (56 atoms, 9 k-points, bands at 3 k-points): 22 s on 16 vCPUs (AMD EPYC).", "r²SCAN single point, 2 runs (56 atoms): 7 s (24 k-points) and 9 s (72 k-points) on 16 vCPUs (AMD EPYC).", "r²SCAN single point with band energies, 2 runs (56 atoms, 24 k-points): 11 s (bands at 33 k-points) and 19 s (bands at 43 k-points) on 16 vCPUs (AMD EPYC).", "r²SCAN+SOC single point with band energies (56 atoms, 24 k-points, with a search for the band edges over many further k-points): 24 s on 16 vCPUs (AMD EPYC).", "Together these used 25 vCPU-minutes.", "Of these, the runs added for a study of the band edges with spin–orbit coupling (methods run: r²SCAN, r²SCAN+SOC) used 19 vCPU-minutes.", "A calculation may also rest on runs that weren't added for it."]}}